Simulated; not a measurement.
{"formula": "KAlH4P4O14", "space_group": "P-1", "property": "vacancy", "of": {"defect": "O vacancy", "site": ["O", "2i", 0.3054, 0.7807, 0.3364], "charge": 0}, "method": {"name": "r²SCAN+rVV10 supercell, relaxed in a fixed cell", "program": "dft", "known_error": "In 25 pure metals the vacancy's energy was 0.3 eV from the measured one on average and up to 1.1 eV off, and O's in twelve oxides 0.8 eV and up to 1.9; no alloy or metallic compound was checked, and of magnetic compounds only two oxides, whose O vacancies were 0.3 and 0.9 eV too high."}, "notes": ["It is in a supercell of 120 atoms that repeats every 10.5 Å.", "In the compound the chemical potential of O is at most its element's, and wherever it is lower, the vacancy costs less by as much.", "Only the neutral defect was calculated, though in a crystal with a gap a charged one may cost less.", "An element's sites are numbered in the order in which the structure lists them.", "The remaining notes are on the crystal's structure and ground state.", "The gap in r²SCAN+rVV10 is typically 20 to 30% too narrow, by our tests."], "values": {"formation_energy_with_its_atom_put_in_its_element_eV": 3.63, "the_same_with_no_atom_moved_eV": 6.11, "element_as": "O₂ molecules", "change_of_net_moment_muB": 0.0}, "structure": {"cell": {"a": 4.849, "b": 7.377, "c": 7.648, "alpha": 82.54, "beta": 84.25, "gamma": 74.63}, "sites": [["K", "1a", 0, 0, 0], ["Al", "1c", 0, 0.5, 0], ["H", "2i", 0.1224, 0.7878, 0.4156], ["H", "2i", 0.3093, 0.9965, 0.616], ["P", "2i", 0.3156, 0.2368, 0.3175], ["P", "2i", 0.4214, 0.6085, 0.2294], ["O", "2i", 0.1667, 0.2779, 0.1478], ["O", "2i", 0.1638, 0.1614, 0.4794], ["O", "2i", 0.2483, 0.629, 0.0709], ["O", "2i", 0.2644, 0.4111, 0.8129], ["O", "2i", 0.3054, 0.7807, 0.3364], ["O", "2i", 0.3696, 0.4319, 0.3606], ["O", "2i", 0.3817, 0.8982, 0.7174]], "relaxed_in": "r²SCAN+rVV10", "starting_structure": "a calculated one from the Materials Project"}, "ground_state": {"method": "r²SCAN+rVV10", "program": "dft", "energy_above_hull_meV_per_atom": 0, "magnetic_order": "none"}, "notes_on_the_results": {"notes": ["Of the sites that DFT relaxed, the cheapest is O5.", "Relaxing moves the nearest atom, H, by 0.77 Å inwards. The distances that shorten by 0.4 Å or more, to under 3.6 Å, are 1 H–P from 2.22 to 1.39 Å, 1 H–O from 3.37 to 2.35 Å, 1 H–O from 2.97 to 2.38 Å, 2 H–O from 3.75 to 3.18 Å and 1 H–H from 3.50 to 2.95 Å.", "The crystal's gap in r²SCAN+rVV10 is 6.52 eV, and the vacancy leaves no level deep in it, and no free electrons or holes. Its filled levels lie in the valence band or near it, so any electrons that it frees lie that low, which doesn't rule out a deep donor.", "A learned potential (PET-OMat) gave DFT its first guesses, and found no other low minimum by pushing the atoms around this vacancy. From the undistorted crystal, DFT reached the same energy. Also relaxed: O7, 0.02 eV higher (its largest move is H's 1.08 Å and its shortest new contact is H–P at 1.40 Å); O6, 0.75 eV higher (its largest move is O's 0.63 Å, its shortest new contact is P–P at 2.27 Å and its highest filled level lies about 0.3 eV above the valence band); O2, 0.94 eV higher (its largest move is P's 0.22 Å and its highest filled level lies about 1.2 eV above the valence band); O4, 1.14 eV higher. Further sites were relaxed only with that potential, which puts O1 and O3 higher, though it can misrank them."]}, "run_times": {"this_property": ["The learned potential PET-OMat, relaxations of a supercell with a vacancy (119 atoms, 7 defect positions): 6.4 min on 16 vCPUs (AMD EPYC).", "r²SCAN+rVV10 relaxation in a fixed cell, 10 runs (8 k-points): from 24 s (119 atoms, 6 steps) to 2.2 min (119 atoms, 9 steps) on 16 vCPUs, summing to 12 min.", "r²SCAN+rVV10 single point, 27 runs: from 5 s (24 atoms, 90 k-points) to 89 s (119 atoms, 8 k-points, spin-polarised) on 16 vCPUs, summing to 22 min.", "Together these used 11 vCPU-hours.", "Its runs, timed or not, include those on the perfect crystal, but not any shared ones behind its element's energy."]}}